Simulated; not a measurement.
{"material": "amorphous SiO₂/largely crystalline HfO₂ with an oxide layer of 50% Sc and 50% Tc", "family": "dipole layers between amorphous silica and largely crystalline hafnia", "design": {"dopant": "Sc", "codopant": "Tc", "share": 50}, "added_cations_1e14_per_cm2": {"Sc": 3.63, "Tc": 3.63}, "method": "Learned potentials made this structure. NEP89 quenched the two films, and PET-MAD relaxed them, and then, with every mass set to 25 u, melted the middle of the stack at 5000 K, held it at 3200 K for 4.5 ps, cooled it to 1400 K in 9 ps and then to 100 K, and relaxed it. r²SCAN at 500 eV (PAW, Γ point, dipole correction) then relaxed it for up to 12 steps, towards 0.12 eV/Å. Atoms tagged 0 stayed where the potentials put them, and those tagged 2 moved as one body. The undoped stacks' and crystalline oxides' values were calculated beforehand in the DFT code, with the same PAW files. A threshold shift is the vacuum step of a blank, which is the same stack with a layer of HfO₂, less this stack's. In trials with Tc alone, no chain of bonds joined the silica to the hafnia in 8 of 11 cells. The shift of such a cell is that of two separate faces with the oxide between them, and not of a bonded gate stack.", "check_against_measurements": "This method missed its check: for six elements, differences between mean shifts were 0.32 V off, where 0.25 was allowed and predicting no change gives 0.44. That supports a large change's direction, and not its size. The other quantities are unchecked. Measured with Sc alone, in other stacks: −0.05 V for a whole film of its oxide, with fixed charge taken out (Adachi et al., ECS Transactions 11(4), 157, 2007). No measured shift was compared for Tc.", "limits": "There is no silicon channel, gate metal or fixed charge, and the layer was put at the interface by hand. The potentials have no explicit long-range electrostatics. PET-MAD's energies favour large dipoles more than r²SCAN's do, so it probably exaggerates differences between layers. The slab's free faces can set its gap. The melt's height is fixed by an assumed volume for each oxide, which the added thickness mostly repeats.", "note": "This is one small glass. Its step scatters from glass to glass by 0.6 to 1.2 V, depending on the layer, so only the mean of many is a prediction. A state's shares are as the DFT code divides it among the atoms, and another division would give other shares.", "zero_of_the_shifts": "The blank only adds HfO₂ to HfO₂, which should shift nothing, yet its vacuum step lies 0.26 ± 0.05 V from that of the stack with no layer, for an unknown cause. So the zero of these shifts is unsure by about that much, and those from the blank were mostly more negative than the measured ones. This layer's mean shift is negative from the blank and positive from the stack with no layer, so the calculation doesn't show which way it moves a threshold.", "threshold_shift_of_all_cells_V": {"mean": -0.241, "standard_error": 0.084, "cells": 105, "mean_from_the_stack_with_no_layer": 0.039}, "r2SCAN": {"vacuum_step_hafnia_less_silica_eV": 0.099, "slab_gap_eV": 1.083, "highest_filled_state_shares": {"O": 0.93, "Si": 0.0, "Hf": 0.07, "Tc": 0.0, "Sc": 0.0}, "lowest_empty_state_shares": {"O": 0.46, "Si": 0.0, "Hf": 0.03, "Tc": 0.5, "Sc": 0.01}, "threshold_shift_V": -0.553, "largest_force_left_eV_per_angstrom": 0.083, "dopants": {"Sc": {"effective_coordination_number": 5.19, "oxygen_bond_angstrom": 2.076, "share_of_its_oxygens_on_Si": 0.18, "share_of_its_oxygens_on_Hf": 0.77}, "Tc": {"effective_coordination_number": 3.95, "oxygen_bond_angstrom": 1.725, "share_of_its_oxygens_on_Si": 0.06, "share_of_its_oxygens_on_Hf": 0.47}}, "Si_O_Si_bridges": 45, "oxygens_on_one_Si": 6, "O_O_bonds": 0}, "structure_from_the_learned_potentials": {"cell_angstrom": [10.5, 10.5, 31.0], "elements": "O O Si Si Si O O O Si O O Si O O Si O Si O Si Si O O O O O Si O Si O O O O Si O Si Si O O Si O O O O Si O O O O O O Si O O Si O O O O O O Si O Si O Si Si O O O Si Si O O O O O O O Hf O O Hf O Hf O Hf Hf O Hf O Hf Hf O O Hf O O O Hf O O O O O O Hf O O Hf O O Hf O O Hf O Hf O Hf O Hf Hf Hf O Hf O Hf O O O Hf O O O O O O O O O Hf O O Hf O O O Tc O Tc O O Tc O O O O Tc O O O Sc Sc O Sc O O O O Sc O O", "tags": "1110001110011001101110100001111000000010001001111010111100111110101110002211112111212211122112112221222112211121111121111221221112121211221111121111111111111111111111111111", "positions_angstrom": [[2.044, 7.418, 19.491], [9.44, 0.842, 10.849], [0.854, 6.385, 11.169], [5.177, 0.056, 7.09], [10.236, 8.836, 7.476], [8.065, 0.122, 8.789], [2.561, 2.835, 12.652], [1.581, 10.242, 10.795], [6.233, 2.474, 11.475], [1.141, 4.42, 7.869], [4.697, 5.555, 5.909], [1.272, 3.252, 11.765], [8.536, 1.071, 13.389], [2.021, 5.082, 5.504], [1.091, 3.98, 6.303], [1.748, 7.628, 11.698], [4.688, 9.156, 12.559], [6.965, 6.523, 7.052], [9.072, 10.067, 9.923], [4.88, 4.667, 9.765], [1.079, 6.354, 9.566], [5.476, 10.496, 8.653], [8.056, 6.776, 9.468], [4.266, 1.364, 6.691], [8.49, 2.088, 7.06], [3.159, 6.142, 6.035], [2.283, 10.496, 5.719], [5.119, 0.18, 10.187], [1.231, 4.885, 11.688], [1.488, 2.421, 10.369], [5.293, 5.708, 10.976], [9.384, 10.019, 6.68], [2.674, 8.983, 6.233], [4.204, 9.258, 6.81], [2.622, 1.268, 6.703], [8.585, 3.684, 6.716], [8.774, 4.814, 7.897], [2.877, 6.382, 7.622], [2.194, 1.019, 9.925], [6.706, 0.15, 6.483], [2.934, 7.616, 5.351], [1.292, 8.655, 7.064], [3.66, 1.412, 14.487], [8.154, 0.487, 7.211], [1.854, 2.555, 6.124], [8.416, 8.956, 10.905], [3.261, 4.756, 9.577], [5.674, 10.03, 13.497], [5.453, 3.281, 10.326], [9.471, 7.399, 7.283], [3.883, 2.797, 13.559], [7.084, 4.106, 6.125], [7.338, 6.924, 12.084], [9.033, 1.854, 12.082], [6.302, 0.951, 10.96], [4.803, 7.564, 12.806], [10.009, 3.853, 5.87], [5.543, 4.683, 8.273], [4.982, 9.272, 10.954], [9.731, 6.841, 15.056], [8.417, 7.341, 10.938], [6.084, 5.669, 13.799], [1.718, 9.223, 12.108], [2.164, 1.002, 8.263], [5.81, 6.393, 12.356], [2.068, 5.464, 8.685], [10.356, 2.761, 12.379], [3.758, 1.045, 10.332], [7.791, 2.882, 11.675], [8.352, 6.4, 7.915], [6.032, 5.204, 6.799], [10.206, 9.215, 9.056], [9.401, 3.313, 24.004], [1.895, 10.174, 23.386], [4.966, 1.818, 18.936], [7.505, 3.26, 19.514], [5.993, 0.675, 16.149], [9.965, 6.603, 20.037], [3.338, 8.574, 23.834], [0.067, 8.534, 21.476], [7.68, 4.332, 21.989], [8.857, 8.337, 20.223], [9.98, 8.657, 25.649], [6.031, 3.528, 23.001], [1.926, 1.579, 25.311], [3.107, 1.537, 23.648], [5.154, 5.188, 15.633], [5.107, 5.658, 22.739], [10.291, 8.668, 14.973], [4.155, 3.356, 23.8], [8.712, 1.394, 23.8], [8.754, 1.763, 20.427], [9.58, 10.442, 20.1], [6.836, 4.73, 24.545], [6.011, 0.04, 22.702], [5.006, 7.258, 20.055], [9.792, 7.007, 23.763], [7.238, 7.72, 25.576], [5.963, 6.594, 24.624], [9.19, 10.198, 16.171], [9.906, 10.148, 23.509], [1.53, 3.529, 23.511], [2.007, 8.625, 25.464], [6.825, 2.148, 24.06], [3.366, 0.584, 17.092], [0.652, 6.9, 25.224], [1.749, 6.789, 23.526], [10.146, 1.761, 21.999], [6.085, 7.204, 21.682], [2.312, 5.061, 21.632], [1.918, 5.004, 25.534], [3.819, 1.212, 20.442], [1.317, 8.376, 16.264], [0.336, 0.96, 17.926], [6.562, 2.403, 17.998], [2.95, 8.07, 21.912], [8.746, 5.217, 23.765], [7.417, 6.575, 20.142], [1.022, 3.461, 21.502], [2.289, 1.771, 21.822], [1.197, 6.839, 21.334], [3.049, 5.15, 23.825], [0.538, 3.362, 25.205], [7.44, 8.754, 18.662], [8.408, 8.517, 24.171], [9.922, 1.397, 25.492], [2.485, 7.359, 17.472], [10.159, 5.065, 21.984], [8.184, 8.728, 14.398], [7.405, 10.31, 24.168], [6.048, 7.503, 18.305], [9.942, 5.188, 25.545], [1.648, 5.332, 18.059], [5.422, 8.365, 23.387], [7.487, 6.804, 23.185], [8.474, 2.568, 16.712], [3.968, 6.74, 24.886], [4.334, 10.498, 24.072], [3.677, 6.139, 16.478], [7.476, 8.841, 21.696], [8.775, 4.961, 20.324], [4.942, 1.817, 22.075], [8.187, 4.734, 15.084], [0.714, 10.247, 25.098], [3.101, 3.236, 16.991], [4.014, 9.176, 15.402], [2.337, 2.988, 19.674], [9.098, 4.161, 16.437], [5.311, 2.576, 12.814], [4.289, 0.289, 15.737], [8.871, 5.07, 17.897], [0.576, 9.322, 13.257], [2.842, 4.118, 18.392], [10.064, 3.366, 20.009], [7.549, 1.179, 21.825], [9.802, 6.711, 11.477], [3.98, 4.056, 14.496], [9.526, 10.432, 17.921], [4.881, 10.033, 20.987], [8.041, 0.889, 18.469], [4.287, 4.842, 18.893], [7.788, 6.815, 14.72], [7.368, 10.474, 14.441], [2.346, 10.368, 20.133], [0.733, 10.427, 21.646], [10.034, 8.825, 18.316], [0.223, 4.008, 16.064], [3.144, 9.591, 12.788], [4.189, 8.398, 18.003], [3.518, 8.697, 20.092], [6.494, 6.729, 16.423], [5.952, 3.821, 16.8]]}, "structure_after_r2SCAN": {"cell_angstrom": [10.5, 10.5, 31.0], "elements": "O O Si Si Si O O O Si O O Si O O Si O Si O Si Si O O O O O Si O Si O O O O Si O Si Si O O Si O O O O Si O O O O O O Si O O Si O O O O O O Si O Si O Si Si O O O Si Si O O O O O O O Hf O O Hf O Hf O Hf Hf O Hf O Hf Hf O O Hf O O O Hf O O O O O O Hf O O Hf O O Hf O O Hf O Hf O Hf O Hf Hf Hf O Hf O Hf O O O Hf O O O O O O O O O Hf O O Hf O O O Tc O Tc O O Tc O O O O Tc O O O Sc Sc O Sc O O O O Sc O O", "tags": "1110001110011001101110100001111000000010001001111010111100111110101110002211112111212211122112112221222112211121111121111221221112121211221111121111111111111111111111111111", "positions_angstrom": [[2.11, 7.334, 19.17], [9.463, 0.862, 10.818], [0.874, 6.371, 11.155], [5.177, 0.056, 7.09], [10.236, 8.836, 7.476], [8.065, 0.122, 8.789], [2.555, 2.733, 12.555], [1.615, 10.223, 10.712], [6.25, 2.488, 11.483], [1.141, 4.42, 7.869], [4.697, 5.555, 5.909], [1.265, 3.234, 11.725], [8.553, 1.033, 13.342], [2.021, 5.082, 5.504], [1.091, 3.98, 6.303], [1.804, 7.601, 11.646], [4.701, 9.164, 12.545], [6.965, 6.523, 7.052], [9.082, 10.08, 9.916], [4.866, 4.695, 9.744], [1.065, 6.347, 9.55], [5.476, 10.496, 8.653], [8.071, 6.788, 9.459], [4.266, 1.364, 6.691], [8.49, 2.088, 7.06], [3.159, 6.142, 6.035], [2.283, 10.496, 5.719], [5.128, 0.205, 10.182], [1.244, 4.871, 11.67], [1.459, 2.421, 10.316], [5.265, 5.844, 10.839], [9.384, 10.019, 6.68], [2.674, 8.983, 6.233], [4.204, 9.258, 6.81], [2.622, 1.268, 6.703], [8.585, 3.684, 6.716], [8.774, 4.814, 7.897], [2.877, 6.382, 7.622], [2.209, 1.034, 9.906], [6.706, 0.15, 6.483], [2.934, 7.616, 5.351], [1.292, 8.655, 7.064], [3.644, 1.381, 14.435], [8.154, 0.487, 7.211], [1.854, 2.555, 6.124], [8.432, 8.972, 10.901], [3.247, 4.736, 9.568], [5.629, 10.067, 13.512], [5.455, 3.359, 10.394], [9.471, 7.399, 7.283], [3.86, 2.745, 13.482], [7.084, 4.106, 6.125], [7.36, 6.917, 12.031], [9.044, 1.853, 12.06], [6.327, 0.989, 10.907], [4.874, 7.581, 12.813], [10.009, 3.853, 5.87], [5.543, 4.683, 8.273], [5.027, 9.296, 10.95], [9.799, 6.756, 14.738], [8.454, 7.362, 10.914], [6.093, 5.534, 13.582], [1.744, 9.206, 12.012], [2.164, 1.002, 8.263], [5.814, 6.407, 12.248], [2.068, 5.464, 8.685], [10.358, 2.762, 12.362], [3.772, 1.076, 10.326], [7.808, 2.89, 11.675], [8.352, 6.4, 7.915], [6.032, 5.204, 6.799], [10.206, 9.215, 9.056], [9.441, 3.216, 23.668], [1.935, 10.076, 23.05], [5.003, 1.773, 18.64], [7.554, 3.208, 19.156], [6.01, 0.56, 16.055], [10.022, 6.491, 19.713], [3.378, 8.476, 23.498], [0.131, 8.449, 21.139], [7.701, 4.233, 21.628], [8.925, 8.222, 19.931], [10.019, 8.56, 25.313], [6.065, 3.43, 22.677], [1.966, 1.481, 24.974], [3.146, 1.44, 23.312], [5.184, 5.116, 15.408], [5.143, 5.565, 22.409], [10.29, 8.593, 14.763], [4.195, 3.258, 23.464], [8.752, 1.297, 23.464], [8.762, 1.71, 20.115], [9.581, 10.357, 19.804], [6.876, 4.632, 24.209], [6.045, -0.041, 22.388], [5.075, 7.18, 19.725], [9.832, 6.91, 23.427], [7.278, 7.623, 25.24], [6.003, 6.496, 24.288], [9.156, 10.091, 15.978], [9.946, 10.051, 23.173], [1.57, 3.432, 23.175], [2.046, 8.528, 25.128], [6.85, 2.039, 23.714], [3.394, 0.481, 16.961], [0.692, 6.802, 24.888], [1.789, 6.692, 23.19], [10.17, 1.68, 21.662], [6.122, 7.105, 21.368], [2.34, 4.965, 21.27], [1.958, 4.907, 25.198], [3.848, 1.126, 20.119], [1.323, 8.325, 16.012], [0.353, 0.866, 17.624], [6.596, 2.305, 17.679], [3.012, 7.962, 21.58], [8.785, 5.12, 23.429], [7.465, 6.506, 19.751], [1.05, 3.367, 21.173], [2.314, 1.675, 21.491], [1.256, 6.746, 21.008], [3.089, 5.053, 23.489], [0.578, 3.264, 24.869], [7.609, 8.7, 18.283], [8.448, 8.419, 23.834], [9.961, 1.299, 25.156], [2.553, 7.323, 17.187], [10.18, 4.957, 21.663], [8.168, 8.636, 14.221], [7.445, 10.213, 23.832], [6.169, 7.445, 18.022], [9.982, 5.09, 25.209], [1.71, 5.249, 17.757], [5.462, 8.268, 23.051], [7.525, 6.704, 22.846], [8.473, 2.416, 16.33], [4.007, 6.643, 24.55], [4.373, 10.4, 23.736], [3.72, 6.075, 16.238], [7.53, 8.732, 21.369], [8.813, 4.863, 19.993], [4.96, 1.72, 21.748], [8.334, 4.605, 14.701], [0.753, 10.149, 24.762], [3.145, 3.129, 16.697], [3.963, 9.094, 15.245], [2.369, 2.902, 19.348], [9.205, 3.964, 16.048], [5.32, 2.5, 12.812], [4.304, 0.188, 15.603], [9.014, 4.912, 17.475], [0.552, 9.341, 13.087], [2.902, 4.034, 18.084], [10.103, 3.285, 19.67], [7.565, 1.092, 21.491], [9.83, 6.729, 11.464], [3.9, 4.074, 14.309], [9.561, 10.315, 17.709], [4.933, 9.954, 20.642], [8.091, 0.833, 18.217], [4.364, 4.727, 18.58], [7.857, 6.689, 14.444], [7.416, 10.403, 14.392], [2.382, 10.272, 19.81], [0.782, 10.348, 21.326], [10.213, 8.772, 18.119], [0.32, 3.731, 15.673], [3.149, 9.574, 12.724], [4.285, 8.348, 17.704], [3.582, 8.619, 19.779], [6.566, 6.609, 16.169], [5.993, 3.677, 16.445]]}, "run_times": ["melt and quench of 2 cells with the learned potential PET-MAD, 64 runs (172 atoms): 2,296 to 7,483 s each on 4 vCPUs (AMD EPYC, Intel Xeon).", "r²SCAN relaxation, 128 runs (172 atoms): 174 to 1,281 s each on 16 vCPUs (AMD EPYC, Intel Xeon).", "HSE06 single point, 4 runs (172 atoms): 741 to 2,002 s each on 16 vCPUs (AMD EPYC, Intel Xeon)."]}